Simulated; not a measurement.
{"formula": "V3WIr4", "space_group": "Pmmm", "property": "orbital make-up of the electronic states", "method": {"name": "r²SCAN, with Löwdin's projections of the states", "program": "our DFT code", "known_error": "In our tests on 61 crystals, our DFT code and VASP agreed within 0.05 eV on a centre and 1 point on a share nine times in ten, but another choice of orbitals often changes a share by 10 to 60% of itself, and typically moves a centre by 0.1 eV, or by 0.3 for an early metal's d and 0.7 for a metal's p."}, "notes": ["Our DFT code projects the states on free atoms' orbitals, made orthogonal by Löwdin's method, and our own script averages over energy, so counts and shares are approximate.", "A shell's centre is the mean energy of the middle 80% of its filled states, over all its element's atoms, and its marks are the means around their 10% and 90% points. Its count includes its share of the bonds, so a formally empty shell has one too.", "Energies are from the Fermi level, and states are counted down to −12 eV, or −17 for V 3d and W 5d. A shell may have gaps between its marks, so its centre is a mean and needn't be a level. Weight in a distant band can pull a mark far out, and the centre too.", "Densities of states are of both spins, and are converged to about 5%, except beside narrow peaks and in dips. Those at the Fermi level are averaged over about 0.1 eV, so beside a steep edge they take in its tail.", "The rest of the states lies in shells that aren't named, such as most elements' outer s, or in no orbital, as between the atoms. Most metals' empty p shells aren't projected on, so their neighbours' counts and shares take in part of that weight.", "These states are calculated without spin–orbit coupling, which would split Ir 5d and W 5d."], "caution": "The crystal's structure or ground state is in some doubt; see the notes after the results.", "structure": {"cell": {"a": 3.73, "b": 3.886, "c": 7.732}, "sites": [["V", "1a", 0, 0, 0], ["V", "2r", 0, 0.5, 0.2489], ["W", "1c", 0, 0, 0.5], ["Ir", "1f", 0.5, 0.5, 0], ["Ir", "1h", 0.5, 0.5, 0.5], ["Ir", "2s", 0.5, 0, 0.2477]], "relaxed_in": "r²SCAN", "starting_structure": "a calculated one from the Alexandria database"}, "values": {"filled_shells": {"V 3d": {"electrons_per_atom": 3.9, "centre_eV": -2.03, "lower_mark_eV": -5.2, "upper_mark_eV": -0.3}, "W 5d": {"electrons_per_atom": 4.9, "centre_eV": -3.26, "lower_mark_eV": -6.0, "upper_mark_eV": -0.6}, "Ir 5d": {"electrons_per_atom": 7.9, "centre_eV": -3.55, "lower_mark_eV": -5.7, "upper_mark_eV": -1.1}}, "states_at_the_fermi_level_per_eV_per_atom": 0.85, "mean_states_per_eV_per_atom_in_ranges_from_the_fermi_level": {"−1.5 to 0 eV": 1.05, "−0.3 to 0 eV": 0.98, "0 to 0.3 eV": 0.73, "0 to 1.5 eV": 0.85}, "shares_at_the_fermi_level_percent": {"V 3d": 54, "Ir 5d": 26, "W 5d": 10, "the rest": 10}, "states_at_the_fermi_level_per_eV_per_atom_of_its_element": {"V 3d": 1.23, "W 5d": 0.67, "Ir 5d": 0.45}}, "ground_state": {"method": "r²SCAN", "program": "our DFT code", "energy_above_hull_meV_per_atom": 50, "magnetic_order": "antiferromagnetic"}, "notes_on_the_results": {"notes": ["Within 1.5 eV of the Fermi level the density of states, per eV and atom and averaged over about 0.1 eV, is highest (1.40) at +1.25 eV. Within 1.5 eV of the Fermi level it is lowest (0.55) at +0.35 eV.", "The remaining notes are on the crystal's structure and ground state.", "DFT often gives a metal weak moments that the real one lacks, so this one's may not be real."]}, "run_times": {"this_property": ["Our DFT code, r²SCAN single point with density of states (16 atoms, 270 k-points, 1,530-point k-mesh for the density of states, spin-polarised): 2.7 min on 16 vCPUs (Intel Xeon)."]}}